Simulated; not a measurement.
{"formula": "Mg5RhAg", "space_group": "P4/mmm", "property": "orbital make-up of the electronic states", "method": {"name": "r²SCAN, with Löwdin's projections of the states", "program": "our DFT code", "known_error": "In our tests on 61 crystals, our DFT code and VASP agreed within 0.05 eV on a centre and 1 point on a share nine times in ten, but another choice of orbitals often changes a share by 10 to 60% of itself, and typically moves a centre by 0.1 eV, or by 0.3 for an early metal's d and 0.7 for a metal's p."}, "notes": ["Our DFT code projects the states on free atoms' orbitals, made orthogonal by Löwdin's method, and our own script averages over energy, so counts and shares are approximate.", "A shell's centre is the mean energy of the middle 80% of its filled states, over all its element's atoms, and its marks are the means around their 10% and 90% points. Its count includes its share of the bonds, so a formally empty shell has one too.", "Energies are from the Fermi level, and states are counted down to −12 eV. A shell may have gaps between its marks, so its centre is a mean and needn't be a level. Weight in a distant band can pull a mark far out, and the centre too.", "Densities of states are of both spins, and are converged to about 5%, except beside narrow peaks and in dips. Those at the Fermi level are averaged over about 0.1 eV, so beside a steep edge they take in its tail."], "caution": "Some of these results are doubtful; see the notes after them.", "values": {"filled_shells": {"Rh 4d": {"electrons_per_atom": 9.1, "centre_eV": -2.14, "lower_mark_eV": -2.9, "upper_mark_eV": -1.3}, "Ag 4d": {"electrons_per_atom": 9.9, "centre_eV": -5.35, "lower_mark_eV": -5.6, "upper_mark_eV": -4.9}}, "states_at_the_fermi_level_per_eV_per_atom": 0.36, "mean_states_per_eV_per_atom_in_ranges_from_the_fermi_level": {"−1.5 to 0 eV": 0.36, "−0.3 to 0 eV": 0.39, "0 to 0.3 eV": 0.38, "0 to 1.5 eV": 0.36}, "shares_at_the_fermi_level_percent": {"Rh 4d": 14, "Ag 4d": 1, "the rest": 85}, "states_at_the_fermi_level_per_eV_per_atom_of_its_element": {"Rh 4d": 0.36, "Ag 4d": 0.022}}, "structure": {"cell": {"a": 4.593, "c": 6.512}, "sites": [["Mg", "1a", 0, 0, 0], ["Mg", "4i", 0, 0.5, 0.2841], ["Rh", "1b", 0, 0, 0.5], ["Ag", "1c", 0.5, 0.5, 0]], "relaxed_in": "r²SCAN", "starting_structure": "a calculated one from the Alexandria database"}, "ground_state": {"method": "r²SCAN", "program": "our DFT code", "energy_above_hull_meV_per_atom": 64, "magnetic_order": "none"}, "notes_on_the_results": {"notes": ["Within 1.5 eV of the Fermi level the density of states, per eV and atom and averaged over about 0.1 eV, is highest (0.44) at −0.30 eV. Within 1.5 eV of the Fermi level it is lowest (0.29) at −0.75 eV.", "The rest of the states lies in shells that aren't named, such as most elements' outer s, or in no orbital, as between the atoms. At the Fermi level it is so large that the named shells are a poor description. Most metals' empty p shells aren't projected on, so their neighbours' counts and shares take in part of that weight."]}, "run_times": {"this_property": ["Our DFT code, r²SCAN single point with density of states (7 atoms, 384 k-points, 1,960-point k-mesh for the density of states): 36 s on 4 vCPUs (AMD EPYC)."]}}